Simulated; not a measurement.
{"formula": "Sr4GeTeI2", "space_group": "P2/m", "property": "band gap", "method": {"name": "HSE06, without phonons or spin–orbit coupling, but for the values that name the coupling", "program": "dft", "known_error": "In our tests on 27 semiconductors to which it gave under 1 eV, HSE06 missed the measured gap by 0.2 eV on average."}, "notes": ["The change that spin–orbit coupling makes to the gap is from HSE06 made self-consistent with it."], "values": {"band_gap_eV": 0.56, "gap_type": "direct", "valence_top_at": "Γ", "conduction_bottom_at": "Γ", "least_direct_gap_eV": 0.56, "band_gap_with_spin_orbit_eV": 0.55, "least_direct_gap_with_spin_orbit_eV": 0.55}, "structure": {"cell": {"a": 8.245, "b": 4.714, "c": 8.273, "beta": 109.26}, "sites": [["Sr", "2m", 0.2387, 0, 0.7904], ["Sr", "2n", 0.2166, 0.5, 0.2056], ["Ge", "1a", 0, 0, 0], ["Te", "1e", 0.5, 0.5, 0], ["I", "1f", 0, 0.5, 0.5], ["I", "1g", 0.5, 0, 0.5]], "relaxed_in": "r²SCAN+rVV10", "starting_structure": "a calculated one from the Alexandria database"}, "ground_state": {"method": "r²SCAN+rVV10", "program": "dft", "energy_above_hull_meV_per_atom": 19, "band_gap_eV": 0.27, "band_gap_with_spin_orbit_eV": 0.26, "magnetic_order": "none"}, "notes_on_the_results": {"notes": ["The coupling changes the ground state's gap by at most a third, and on average narrows its direct gaps by under a third of the least one, so the bands are taken not to be inverted by it."]}, "run_times": {"this_property": ["HSE06 single point with band energies, 6 runs (8 atoms): from 18 s (30 k-points, bands at 6 k-points) to 34 s (54 k-points, bands at 6 k-points) on 16 vCPUs (Intel Xeon), summing to 2.5 min.", "HSE06+SOC single point (8 atoms, 30 k-points): 1.9 min on 16 vCPUs (Intel Xeon).", "HSE06+SOC single point with band energies (8 atoms, 30 k-points, bands at 7 k-points): 4.2 min on 16 vCPUs (Intel Xeon).", "Together these used 2.3 vCPU-hours."]}}